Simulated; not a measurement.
{"formula": "PbPrO2Cl", "space_group": "P2_1/m", "property": "refractive index and optical absorption", "method": {"name": "r²SCAN by independent particles, moved to HSE06's gap, without excitons, local fields, phonons or spin–orbit coupling", "program": "our DFT code", "known_error": "We have no test with 4f electrons held in the core, and in our tests on 54 other crystals with direct gaps over 1.2 eV, it missed the refractive index measured below the gap by 3% on average."}, "notes": ["If p, d or f levels of Pb form a band edge, spin–orbit coupling mixes them, which can brighten a weak or forbidden transition, though not one that parity forbids, and can shrink the spread between polarisations. The 4f electrons of Pr are held in the core, so every transition from or to them is missing, and the real crystal can absorb light below these onsets.", "In our tests on five halides of Tl or Pb, HSE06's gap with the coupling was 0.4 to 1.0 eV narrower than the measured one.", "Coordinates of k are in the reciprocal axes of the conventional cell.", "The remaining notes are on the crystal's structure and ground state.", "Pr is calculated as trivalent, with its 4f electrons held in the core, so their moment and levels are left out. Its PAW file is pslibrary's, regenerated with an added f projector that was set by agreement with VASP.", "Pr's filled 4f level can really lie above the anions' bands, and narrow the gap greatly.", "The gap in r²SCAN is usually too narrow, unless a real 4f level lies inside it.", "With spin–orbit coupling a gap in r²SCAN is usually too narrow, so it needn't be nearer the real one than the gap without.", "The ground state's values with spin–orbit coupling are our DFT code's without it, plus the changes that VASP finds in r²SCAN, since our DFT code can't add it with our PAW files that hold 4f electrons in the core."], "caution": "Some of these results are doubtful; see the notes after them.", "values": {"refractive_index_at_long_wavelengths": 2.0, "electronic_permittivity": 3.99, "refractive_index_at_589_nm": 2.05, "refractive_index_at_589_nm_by_polarisation": {"nearly perpendicular to the bc plane": 2.01, "at 3° from c": 2.07, "along b": 2.08}, "birefringence_at_long_wavelengths": 0.07, "birefringence_at_589_nm": 0.075, "abbe_number": 25, "onset_of_direct_absorption_at_1_per_μm_eV": 4.3, "onset_above_band_gap_eV": 0.23, "onset_of_direct_absorption_at_10_per_μm_eV": 4.92, "direct_absorption_at_589_nm_per_μm": 0, "efficiency_of_an_ideal_solar_cell_0.5_μm_thick_by_direct_absorption_percent": 0.0}, "structure": {"cell": {"a": 6.95, "b": 4.067, "c": 8.354, "beta": 108.55}, "sites": [["Pb", "2e", 0.1779, 0.25, 0.4259], ["Pr", "2e", 0.1714, 0.25, 0.9199], ["O", "2e", 0.0092, 0.25, 0.6258], ["O", "2e", 1.001, 0.25, 0.1257], ["Cl", "2e", 0.5526, 0.25, 0.8366]], "relaxed_in": "r²SCAN", "starting_structure": "a calculated one from the Alexandria database"}, "ground_state": {"method": "r²SCAN", "program": "our DFT code", "energy_above_hull_meV_per_atom": 18, "magnetic_order_without_4f_moments": "none"}, "notes_on_the_results": {"notes": ["Every transition is moved up by 0.62 eV, which makes the least direct gap 4.30 eV, as in HSE06. The band gap in HSE06 is 4.08 eV, and without phonons nothing is absorbed between the two.", "The transition across r²SCAN's least direct gap, at a point near k = (0.18, 0, −0.35), is weak: its Kane energy 2|p|²/m is 0.77 eV, as a mean over polarisations. The first transition at that point whose mean Kane energy is 1 eV or more lies 1.58 eV higher.", "Some polarisation reaches 1 per μm at 4.30 eV, and at 4.74 eV all of them do, a spread of 0.44 eV. The first polarisation lies perpendicular to the bc plane and the last at 3° from c, 88° apart.", "Up to 11 eV, the mean ε₂, smoothed by 0.1 eV, has a peak of 6.0 at 7.1 eV.", "Spin–orbit coupling, which is left out, narrows the least direct gap by an estimated 0.12 eV, and may move the onsets by as much.", "The onsets share the error of HSE06's gap. In our tests on crystals other than halides to which it gave 4 to 6 eV, HSE06 missed 14 measured band gaps by 0.4 eV on average, nearly always too narrow, and 28 edges of absorption by as much, either way.", "The remaining notes are on the crystal's structure and ground state.", "The ground state's band edges weren't searched for again with spin–orbit coupling, so its gap with that may be too wide."]}, "run_times": {"this_property": ["Our DFT code, HSE06 single point with band energies (10 atoms, 30 k-points, bands at 8 k-points): 89 s on 16 vCPUs (Intel Xeon).", "Our DFT code, r²SCAN single point with independent-particle optics (10 atoms, 72 k-points, 97 bands, k·p interpolation between the k-points): 54 s on 4 vCPUs (Intel Xeon).", "Our DFT code, r²SCAN single point with independent-particle optics (10 atoms, 72 k-points, 1 k-point for the optics, 32 empty bands): 19 s on 4 vCPUs (Intel Xeon).", "Together these used 29 vCPU-minutes."]}}